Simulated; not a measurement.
{"formula": "Rb2BaTlAs2", "space_group": "Pmc2_1", "property": "orbital make-up of the electronic states", "method": {"name": "r²SCAN+rVV10, with Löwdin's projections of the states", "program": "our DFT code", "known_error": "In our tests on 61 crystals, our DFT code and VASP agreed within 0.05 eV on a centre and 1 point on a share nine times in ten, but another choice of orbitals often changes a share by 10 to 60% of itself, and typically moves a centre by 0.1 eV, or by 0.3 for an early metal's d and 0.7 for a metal's p."}, "notes": ["Our DFT code projects the states on free atoms' orbitals, made orthogonal by Löwdin's method, and our own script averages over energy, so counts and shares are approximate.", "A shell's centre is the mean energy of the middle 80% of its filled states, over all its element's atoms, and its marks are the means around their 10% and 90% points. Its count includes its share of the bonds, so a formally empty shell has one too.", "Energies are from the Fermi level, and states are counted down to −17 eV. A shell may have gaps between its marks, so its centre is a mean and needn't be a level. Weight in a distant band can pull a mark far out, and the centre too.", "Densities of states are of both spins, and are converged to about 5%, except beside narrow peaks and in dips. Those at the Fermi level are averaged over about 0.1 eV, so beside a steep edge they take in its tail.", "The empty d shell of Rb isn't projected on, though those of Ca, Sr and Ba are. So the other atoms' figures take in part of that weight, and can read up to about a fifth higher than they would beside one of those three.", "The rest of the states lies in shells that aren't named, such as most elements' outer s, or in no orbital, as between the atoms. Most metals' empty p shells aren't projected on, so their neighbours' counts and shares take in part of that weight.", "The empty d shell of Ba is projected on for the shares, and not for the counts.", "The d shell of Ba is wide enough to take in part of the neighbours' states, so its weight at the Fermi level can be too high.", "These states are calculated without spin–orbit coupling, which would split Ba 5p, Rb 4p and Tl 6p."], "values": {"filled_shells": {"Rb 4p": {"electrons_per_atom": 6.0, "centre_eV": -12.77, "lower_mark_eV": -13.1, "upper_mark_eV": -12.5}, "Ba 5p": {"electrons_per_atom": 6.0, "centre_eV": -13.7, "lower_mark_eV": -13.9, "upper_mark_eV": -12.9}, "Tl 6s": {"electrons_per_atom": 1.6, "centre_eV": -6.29, "lower_mark_eV": -9.3, "upper_mark_eV": -3.2}, "Tl 6p": {"electrons_per_atom": 1.9, "centre_eV": null, "lower_mark_eV": null, "upper_mark_eV": -1.0}, "As 4s": {"electrons_per_atom": 1.7, "centre_eV": -9.85, "lower_mark_eV": -11.4, "upper_mark_eV": -7.8}, "As 4p": {"electrons_per_atom": 4.3, "centre_eV": -1.64, "lower_mark_eV": -3.7, "upper_mark_eV": -0.8}}, "states_at_the_fermi_level_per_eV_per_atom": 0.27, "mean_states_per_eV_per_atom_in_ranges_from_the_fermi_level": {"−1.5 to 0 eV": 0.57, "−0.3 to 0 eV": 0.33, "0 to 0.3 eV": 0.23, "0 to 1.5 eV": 0.2}, "shares_at_the_fermi_level_percent": {"As 4p": 54, "Tl 6s": 15, "Tl 6p": 11, "Ba 5d": 8, "As 4s": 3, "the rest": 10}, "states_at_the_fermi_level_per_eV_per_atom_of_its_element": {"Ba 5d": 0.12, "Tl 6s": 0.24, "Tl 6p": 0.18, "As 4s": 0.023, "As 4p": 0.43}}, "structure": {"cell": {"a": 4.812, "b": 9.661, "c": 8.795}, "sites": [["Rb", "2a", 0, 0.1742, 0], ["Rb", "2b", 0.5, 0.0804, 0.3235], ["Ba", "2a", 0, 0.4502, 0.3836], ["Tl", "2b", 0.5, 0.3161, 0.7112], ["As", "2a", 0, 0.1735, 0.6072], ["As", "2b", 0.5, 0.4096, 0.101]], "relaxed_in": "r²SCAN+rVV10", "starting_structure": "a calculated one from the Alexandria database"}, "ground_state": {"method": "r²SCAN+rVV10", "program": "our DFT code", "energy_above_hull_meV_per_atom": 8, "magnetic_order": "none"}, "notes_on_the_results": {"notes": ["Part of Tl 6p lies far down, among the s bands, which pull its lower mark down to −10.9 eV, and can pull its centre too, which comes out at −3.31 eV, so neither is given as a value.", "Within 1.5 eV of the Fermi level the density of states, per eV and atom and averaged over about 0.1 eV, is highest (1.55) at −1.30 eV. It stays above half of that from −2.12 to −1.02 eV, which reaches beyond those 1.5 eV. Unaveraged, it is under 0.002, as in a gap or a very light band, from about +0.83 to +1.08 eV."]}, "run_times": {"this_property": ["Our DFT code, r²SCAN+rVV10 single point with density of states, 2 runs (12 atoms, 128 k-points, 784-point k-mesh for the density of states): 2.2 to 2.6 min each on 16 vCPUs (Intel Xeon).", "Of these, the runs added for the analysis of the shells (methods run: r²SCAN+rVV10) used 41 vCPU-minutes.", "Of these, the runs added for the analysis of the Fermi level (methods run: r²SCAN+rVV10) used 35 vCPU-minutes.", "A calculation may also rest on runs that weren't added for it."]}}